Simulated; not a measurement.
{"formula": "Ag2Au8In", "space_group": "C2/m", "property": "orbital make-up of the electronic states", "method": {"name": "r²SCAN, with Löwdin's projections of the states", "program": "our DFT code", "known_error": "In our tests on 61 crystals, our DFT code and VASP agreed within 0.05 eV on a centre and 1 point on a share nine times in ten, but another choice of orbitals often changes a share by 10 to 60% of itself, and typically moves a centre by 0.1 eV, or by 0.3 for an early metal's d and 0.7 for a metal's p."}, "notes": ["Our DFT code projects the states on free atoms' orbitals, made orthogonal by Löwdin's method, and our own script averages over energy, so counts and shares are approximate.", "A shell's centre is the mean energy of the middle 80% of its filled states, over all its element's atoms, and its marks are the means around their 10% and 90% points. Its count includes its share of the bonds, so a formally empty shell has one too.", "Energies are from the Fermi level, and states are counted down to −12 eV, or −17 for In 5s and In 5p. A shell may have gaps between its marks, so its centre is a mean and needn't be a level. Weight in a distant band can pull a mark far out, and the centre too.", "Densities of states are of both spins, and are converged to about 5%, except beside narrow peaks and in dips. Those at the Fermi level are averaged over about 0.1 eV, so beside a steep edge they take in its tail.", "These states are calculated without spin–orbit coupling, which would split Au 5d and In 5p."], "caution": "Some of these results are doubtful; see the notes after them.", "structure": {"cell": {"a": 14.149, "b": 5.731, "c": 5.084, "beta": 93.29}, "sites": [["Ag", "4i", 0.3407, 0, 0.1822], ["Au", "4g", 0, 0.2564, 0], ["Au", "4i", 0.1682, 0, 0.8307], ["Au", "8j", 0.1657, 0.2527, 0.3289], ["In", "2c", 0, 0, 0.5]], "relaxed_in": "r²SCAN", "starting_structure": "a calculated one from the Alexandria database"}, "values": {"filled_shells": {"Ag 4d": {"electrons_per_atom": 9.9, "centre_eV": -4.47, "lower_mark_eV": -6.2, "upper_mark_eV": -2.9}, "Au 5d": {"electrons_per_atom": 9.7, "centre_eV": -4.44, "lower_mark_eV": -6.3, "upper_mark_eV": -2.6}, "In 5s": {"electrons_per_atom": 1.4, "centre_eV": -5.88, "lower_mark_eV": -8.8, "upper_mark_eV": -0.9}, "In 5p": {"electrons_per_atom": 2.3, "centre_eV": -4.05, "lower_mark_eV": -7.3, "upper_mark_eV": -0.5}}, "states_at_the_fermi_level_per_eV_per_atom": 0.27, "mean_states_per_eV_per_atom_in_ranges_from_the_fermi_level": {"−1.5 to 0 eV": 0.27, "−0.3 to 0 eV": 0.28, "0 to 0.3 eV": 0.27, "0 to 1.5 eV": 0.28}, "shares_at_the_fermi_level_percent": {"Au 5d": 22, "In 5p": 17, "In 5s": 5, "Ag 4d": 3, "the rest": 53}, "states_at_the_fermi_level_per_eV_per_atom_of_its_element": {"Ag 4d": 0.044, "Au 5d": 0.082, "In 5s": 0.13, "In 5p": 0.48}}, "ground_state": {"method": "r²SCAN", "program": "our DFT code", "energy_above_hull_meV_per_atom": 32, "magnetic_order": "none"}, "notes_on_the_results": {"notes": ["Within 1.5 eV of the Fermi level the density of states, per eV and atom and averaged over about 0.1 eV, is highest (0.30) at +0.90 eV. Within 1.5 eV of the Fermi level it is lowest (0.26) at +0.05 eV.", "The rest of the states lies in shells that aren't named, such as most elements' outer s, or in no orbital, as between the atoms. At the Fermi level it is so large that the named shells are a poor description. Most metals' empty p shells aren't projected on, so their neighbours' counts and shares take in part of that weight."]}, "run_times": {"this_property": ["Our DFT code, r²SCAN single point with density of states (11 atoms, 7×7×7 k-mesh, 13×13×13 k-mesh for the density of states): 60 s on 16 vCPUs (AMD EPYC)."]}}